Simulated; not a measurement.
{"formula": "Mg6Pd5In", "space_group": "Immm", "property": "optical response and colour of a metal", "method": {"name": "r²SCAN", "program": "dft", "known_error": "In our tests on 21 metals, its reflectance near 633 nm missed the measured one by 4 percentage points in the median, but by 19 to 28 in copper, TiN and AuAl₂, and in an earlier test by 38 in VN."}, "notes": ["The spectrum is that of independent particles, without local fields or spin–orbit coupling. The free electrons' damping isn't calculated, but taken as 0.1 eV. The transitions between bands are smeared by 0.1 eV, and their lifetimes, which would smooth peaks and dips, are left out.", "A reflectance is a flat surface's at normal incidence, and the colour is that of its mirror reflection in daylight. They and ε are means over polarisations. The film is free-standing and has that mean ε, and the sunlight is AM1.5G. The sphere is far smaller than the wavelength, and a value for a range is a mean over photon energy.", "The lowest plasmon is taken as the first energy at which ε₁ rises through zero with an ε₂ under 2, or under 5 if that zero is sharp. The strongest peak of energy loss can lie far higher. Over 8 eV ε₁ often grazes zero, so the plasmon can be many eV wide, and another zero could have counted. Its energy hasn't been tested against measurement."], "structure": {"cell": {"a": 4.499, "b": 6.571, "c": 13.496}, "sites": [["Mg", "4g", 0, 0.2251, 0], ["Mg", "8l", 0, 0.2629, 0.3257], ["Pd", "2b", 0, 0.5, 0.5], ["Pd", "4i", 0, 0, 0.1685], ["Pd", "4j", 0.5, 0, 0.3426], ["In", "2c", 0.5, 0.5, 0]], "relaxed_in": "r²SCAN", "starting_structure": "a calculated one from the Alexandria database"}, "values": {"unscreened_plasma_energy_of_free_electrons_eV": 6.82, "least_unscreened_plasma_energy_over_polarisations_eV": 6.44, "polarisation_of_plasmon_and_onset": "none, as they are those of the mean ε", "lowest_plasmon_eV": 13.77, "interband_onset_eV": null, "reflectance_percent": {"450 nm": 56, "550 nm": 63, "633 nm": 75, "650 nm": 78}, "permittivity_at_633_nm": {"ε1": -11, "ε2": 6.6}, "interband_ε2": {"0.5 eV": 85, "0.75 eV": 39, "1 eV": 16, "1.25 eV": 8.3, "1.5 eV": 5.6, "2 eV": 6.2, "3 eV": 7.3, "5 eV": 4.0}, "plasmonic_quality_−ε1/ε2_at_633_nm": 1.7, "colour_CIELAB": {"L*": 84, "a*": 6, "b*": 8, "C*": 10}, "sunlight_absorbed_by_an_opaque_piece_percent": 21, "daylight_through_a_10_nm_film_percent": 44, "width_of_hyperbolic_range_eV": 0.0, "absorption_of_a_small_sphere_in_water_um2_per_um3": {"400 to 700 nm": 28, "700 to 1350 nm": 1.8}, "mean_interband_ε2_from_800_to_2500_nm": 25}, "ground_state": {"method": "r²SCAN", "program": "dft", "energy_above_hull_meV_per_atom": 15, "magnetic_order": "none"}, "notes_on_the_results": {"notes": ["The free electrons' plasma energy is 6.82 eV (7.1 along a, 7.0 along b and 6.4 along c). The mean ε₁ first rises through zero at 7.48 eV, but with an ε₂ of 2.5 that is too damped to count as a plasmon. With such a loss a zero counts only if its width is under a fifth of its energy, and this one's width is more than that energy. The lowest zero that is sharp, or has little loss, is the plasmon at 13.77 eV.", "Up to 8 eV, the mean ε₂ of the transitions between bands has a local peak of 8.2 at 2.7 eV. It is already over 1 at 0.3 eV, the lowest energy that is looked at, so no onset is given. A clear window, in which it stays under 1 just above the plasmon, is looked for only where the plasmon lies under 5 eV.", "At 633 nm, depending on the polarisation, it reflects 73% along a, 77% along b and 76% along c, a contrast of 3 points by the unrounded values.", "The absorption of a small sphere of it in water has no strong, clear peak between 0.5 and 5 eV, but rises to 112 μm² per μm³ by 5 eV. The sphere's plasmon needs ε₁ near −3.5 and a small ε₂.", "From 7.38 eV to 8 eV, the highest that is looked at, ε₁ is negative for one polarisation and positive for another, and that is the widest of several such stretches. But to count as hyperbolic it has to be larger in size than ε₂ in both, and no such range is 0.05 eV wide. Within that stretch it comes nearest at 7.88 eV, where ε is −0.06 + 2.5i along a, 0.07 + 2.4i along b and 0.04 + 2.5i along c."]}, "run_times": {"this_property": ["r²SCAN single point with independent-particle optics (12 atoms, 320 k-points, 160-point k-mesh for the optics, 169 bands, k·p interpolation between the k-points): 2.8 min on 4 vCPUs (AMD EPYC)."]}}